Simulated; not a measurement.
{"defect": "a vacancy of O", "place": "7.3 Å from the electrode's outer plane at interface 2, in the amorphous Al₂O₃", "stack": "amorphous Al₂O₃ between Mo(110) electrodes", "series": ["A vacancy of O, in a stack of amorphous Al₂O₃ between Mo(110) electrodes, by its depth"], "model": "The clean cell has 245 atoms and an area of 112 Å², with sides of 10.3 and 10.9 Å. It repeats the electrode and the oxide with no vacuum, so it's a shorted capacitor with two interfaces, whose outer planes of metal are 18.4 Å apart. The electrode is 5 atomic planes of bcc Mo(110). It has r²SCAN's lattice. The oxide has its exact formula, with no further oxygen for the electrode. So thin a glass lies partly in layers along the electrodes. The learned potential PET-MAD melted the oxide and cooled it over 19 ps to its bulk's density, with springs that kept the electrode whole and the layers from mixing. r²SCAN took the lowest of 3 such stacks, moved oxygen between its faces and its middle to let out a frozen charge, tried 56 local disturbances on it (none of the last round lowered it by over 0.06 eV), and relaxed its atoms and period. It is one model, and a real interface has many structures. A barrier comes from a straight line through the oxide's inner potentials, extended towards the metal, though in a glass they can bend. ", "method": "Plane-wave PAW DFT, with waves that fade out about a cutoff of 510 eV and end at 561, a shifted 2×2×1 k-mesh and 0.2 eV of Gaussian smearing, extrapolated to none. The meta-GGA r²SCAN and the screened hybrid HSE06 each relaxed all the atoms, and the meta-GGA LAK is a single point on r²SCAN's structures. Each functional's last run had a search for lower electronic states, and a free spin unless a note says otherwise. A hybrid gives the oxide the widest gap of these, and is the least suited to the metal. The learned potential PET-MAD relaxed 15 starts at this site. r²SCAN relaxed 3 of the resulting forms and the unrelaxed site, and then the lowest with its ions moved as for a higher and a lower charge. HSE06 began from r²SCAN's lowest, from any near rival of another charge, from the unrelaxed site, and with those moves if a level lay near the Fermi level. Before r²SCAN's lowest form was chosen, another learned potential relaxed 64 distortions of the best so far, and r²SCAN relaxed 2 of the new forms that it gave. The lattice is the clean stack's. Every formation energy includes r²SCAN's step to a 4×4×1 mesh, which is −0.00 eV. The oxide's band edges are its bulk's in the same functional, lined up by the potential at its inner atoms. A glass's lie in the tails of its bands. The cell is neutral, so any charge on the defect comes from the electrodes, whose Fermi level sets it. Every value is for this cell's 8.9 × 10¹³ defects per cm², with no correction to a lone defect. Inside the oxide that density favours smaller charges, lowers a positive defect's levels and raises a negative one's. No value has vibrations or temperature.", "known_errors": "Against 10 measured barriers for electrons, in stacks with stoichiometric interfaces, HSE06 was 1.34 eV off on average (42% of their size), mostly too low. That failed our check, as it did no better between like cases than predicting no change. Against 8 measured barriers for electrons, in stacks with oxidised interfaces, HSE06 was 0.80 eV off on average (25% of their size), mostly too low. That failed our check, as it did no better between like cases than predicting no change. A defect's shift of the barrier had the measured sign in 9 of 9 cases in HSE06, as a median over sites, though 7 of those medians were under 0.1 eV. No formation energy or size of a shift was checked. Where this model's barriers differ from a real gate's, a defect inside the oxide can take another charge there, and its energy differs by about its charge times that. In r²SCAN, doubling the cell's area (at one k-point) lowered the formation energies of charged defects inside the oxide by 0.07 to 0.21 eV in HfO₂ (four cases, averaging 3.5% of their mean size) and by 0.4 to 0.5 eV in SiO₂ (three, 23%). It moved two in amorphous Al₂O₃ by −0.1 and +0.7 eV, the second of which had rebuilt the small cell's glass, and two at an interface by up to 0.06 eV. A harder search, from other random starts, agreed within 0.02 eV in 22 of 23 sampled cases, and lowered one O vacancy in a glass by 1.4 eV (23%). Both used only PET-MAD. Further starts from another learned potential lowered 5 of 50 cases by over 0.1 eV, by a median of 0.4 eV (19%) and up to 4.8, and the method says whether this case had those. No search annealed, so a lower form can still be missed, above all in a glass.", "notes": ["In HSE06 charge +2 is only 0.29 eV higher, and may well be the lower for a lone defect.", "In LAK the program warned that some Bader basins are unstable, as they can be in a metal, so those atoms' charges are less sure."], "conventions": "A formation energy exchanges atoms with O₂ molecules. Edges and peaks count from the Fermi level, and the near atoms' places from the defect, with z rising through the oxide from interface 1 to 2. The barrier runs from the Fermi level to the oxide's conduction edge, and HSE06's is for its own relaxed stack. The bands' shift fades towards a far electrode because the two are shorted. A peak is one in the density of Kohn–Sham states on the oxide's atoms near the defect, between −5 and +2.8 eV, and isn't a charge transition level. An orbital of both spins that lay wholly on those atoms would count as two states. The defect's charge state counts from the clean site, and is inferred from the count of electrons, the spin and the electrode's gain of Bader electrons, where those agree. Other charge states are given if they were found within 0.7 eV in r²SCAN, or 0.35 in HSE06. The electrode's gain is a tenth to four fifths of the charge, since the oxide's polarisation offsets part of it, and its outer layer can take part. The energy of moving this site's O atom elsewhere is the vacancy's formation energy plus that of the O in its new place, in a separate cell with r²SCAN's structure, so the two don't interact. A negative scavenging energy means that the electrode's interior would take it. An O that is added at the interface often takes another's site and pushes that one along it or into the oxide, so its energy depends on this model's structure.", "the_site_in_the_clean_stack_in_r²SCAN": [{"atom": "O119", "bonds_angstrom": ["Al 1.71", "Al 1.77", "Al 1.87"], "bader_charge": -1.72}], "formation_energy_eV": {"HSE06": 5.87, "LAK": 6.0, "r²SCAN": 6.14}, "inferred_charge_state": {"HSE06": "0", "LAK": "0", "r²SCAN": "0"}, "other_charge_states_found_eV_higher": {"HSE06": {"+2": 0.29}, "LAK": {"+2": 0.63}, "r²SCAN": {"+2": 0.41}}, "scavenging_energies_eV": {"between the electrode's inner atoms": {"HSE06": 5.46, "LAK": 5.33, "r²SCAN": 5.39}}, "moving_its_O_to_the_nearer_interface_eV": {"HSE06": 2.14, "LAK": 2.18, "r²SCAN": 2.25}, "electron_barrier_of_the_clean_interface_eV": {"HSE06": 1.75, "LAK": 1.45, "r²SCAN": 1.39}, "agreement_of_the_functionals": {"formation_energy": "the same sign in all, with a spread of 0.27 eV, or 4% of its mean size"}, "relaxed_structure": {"HSE06": {"bonds_angstrom": {"Al216": {"O127": 1.82, "O161": 1.83, "O165": 1.96, "Al88": 2.62}, "Al88": {"O230": 1.8, "O197": 1.82, "O214": 1.85, "O82": 2.06, "Al216": 2.62}, "Al97": {"O120": 1.8, "O82": 1.81, "O190": 1.86, "O172": 1.89, "O158": 2.01}}, "distances_across_the_vacancy_angstrom": {"Al88–Al97": {"now": 3.05, "clean": 2.98}, "Al216–Al88": {"now": 2.62, "clean": 3.11}, "Al216–Al97": {"now": 2.98, "clean": 3.16}}, "new_bonds_between_host_atoms_angstrom": {"Al88–Al216": 2.62}, "broken_bonds_angstrom": {"O154–Al216": 2.87}, "largest_move_of_a_host_atom_angstrom": {"within 5 Å": 0.42, "beyond": 0.16}, "near_atoms_angstrom": {"Al216": [-1.22, -0.44, -0.18], "Al88": [0.88, -0.23, 1.37], "Al97": [1.08, 1.01, -1.4], "O82": [2.1, 0.81, 0.08], "O120": [-0.47, 0.88, -2.31], "O161": [-1.46, -2.04, 0.67], "O165": [-1.12, -1.57, -1.78], "O214": [0.66, 1.4, 2.22], "O127": [-2.78, 0.47, 0.1], "O172": [0.77, 2.7, -0.64], "O158": [1.45, -0.69, -2.41], "O230": [0.15, -1.34, 2.59], "O197": [2.48, -1.09, 1.52], "Al245": [1.72, 2.43, 0.97], "O95": [-1.53, 2.67, 0.81], "Al215": [-0.55, -3.11, -0.94], "O85": [1.15, -3.17, -0.17], "O190": [2.07, 1.89, -2.7]}}, "r²SCAN": {"bonds_angstrom": {"Al216": {"O127": 1.82, "O161": 1.83, "O165": 1.96, "Al88": 2.62}, "Al88": {"O230": 1.8, "O197": 1.82, "O214": 1.85, "O82": 2.04, "Al216": 2.62}, "Al97": {"O120": 1.8, "O82": 1.81, "O190": 1.86, "O172": 1.9, "O158": 2.0}}, "distances_across_the_vacancy_angstrom": {"Al88–Al97": {"now": 3.02, "clean": 2.97}, "Al216–Al88": {"now": 2.62, "clean": 3.11}, "Al216–Al97": {"now": 2.95, "clean": 3.15}}, "new_bonds_between_host_atoms_angstrom": {"Al88–Al216": 2.62}, "broken_bonds_angstrom": {"Al135–O198": 2.58, "O154–Al216": 2.89}, "largest_move_of_a_host_atom_angstrom": {"within 5 Å": 0.42, "beyond": 0.26}}}, "other_minima_without_the_electronic_search": {"HSE06": [{"eV_higher": 0.29}, {"eV_higher": 0.36}], "r²SCAN": [{"eV_higher": 0.41}, {"eV_higher": 0.52}, {"eV_higher": 0.81, "spin_in_the_oxide_muB": 1.0}]}, "electrons": {"HSE06": {"oxide_edges_nearest_the_defect_in_the_clean_stack_eV": {"valence": -3.66, "conduction": 1.78}, "those_edges_as_the_layer_of_defects_shifts_them_eV": {"valence": -3.64, "conduction": 1.8}, "peaks_that_it_adds_in_that_gap": [{"eV": -1.8, "state": "filled", "states_on_the_near_atoms": 1.9, "mostly_on": ["Al216", "Al88"]}], "bader_electrons_gained_by_the_electrode": -0.02, "bader_charges": {"Al216": 1.2, "Al88": 2.41, "Al97": 2.56}, "their_changes_from_the_clean_stack": {"Al216": -1.37, "Al88": -0.17, "Al97": -0.03}, "spin_on_the_near_atoms_muB": 0.0, "shift_of_the_oxide's_bands_eV_by_distance_from_that_interface": {"4 Å": 0.03, "7 Å": 0.03, "10 Å": 0.0, "12 Å": -0.03, "15 Å": -0.02}}, "LAK": {"oxide_edges_nearest_the_defect_in_the_clean_stack_eV": {"valence": -2.97, "conduction": 1.52}, "those_edges_as_the_layer_of_defects_shifts_them_eV": {"valence": -2.92, "conduction": 1.56}, "peaks_that_it_adds_in_that_gap": [{"eV": -1.54, "state": "filled", "states_on_the_near_atoms": 1.8, "mostly_on": ["Al216", "Al88"]}], "bader_electrons_gained_by_the_electrode": -0.03, "bader_charges": {"Al216": 1.14, "Al88": 2.46, "Al97": 2.58}, "their_changes_from_the_clean_stack": {"Al216": -1.45, "Al88": -0.14, "Al97": -0.03}, "spin_on_the_near_atoms_muB": 0.0, "shift_of_the_oxide's_bands_eV_by_distance_from_that_interface": {"4 Å": 0.03, "7 Å": 0.05, "10 Å": 0.04, "12 Å": 0.0, "15 Å": 0.0}}, "r²SCAN": {"oxide_edges_nearest_the_defect_in_the_clean_stack_eV": {"valence": -2.93, "conduction": 1.44}, "those_edges_as_the_layer_of_defects_shifts_them_eV": {"valence": -2.89, "conduction": 1.49}, "peaks_that_it_adds_in_that_gap": [{"eV": -1.42, "state": "filled", "states_on_the_near_atoms": 1.8, "mostly_on": ["Al216", "Al88"]}], "bader_electrons_gained_by_the_electrode": -0.01, "bader_charges": {"Al216": 1.18, "Al88": 2.43, "Al97": 2.57}, "their_changes_from_the_clean_stack": {"Al216": -1.4, "Al88": -0.16, "Al97": -0.03}, "spin_on_the_near_atoms_muB": 0.0, "shift_of_the_oxide's_bands_eV_by_distance_from_that_interface": {"4 Å": 0.03, "7 Å": 0.04, "10 Å": 0.04, "12 Å": 0.0, "15 Å": 0.0}}}, "run_times": ["search of the defect's forms with the learned potential PET-MAD, 3 runs (244 to 246 atoms): 175 to 366 s each on 16 vCPUs (AMD EPYC, Intel Xeon).", "relaxation with r²SCAN, 25 runs (244 to 246 atoms): 64 to 3,162 s each on 16 vCPUs (AMD EPYC, AMD EPYC 9755, Intel Xeon, Intel Xeon 6975P-C).", "single point with r²SCAN, 9 runs (244 to 246 atoms): 315 to 2,441 s each on 16 vCPUs (AMD EPYC, Intel Xeon).", "relaxations with a learned potential, and not DFT, 3 runs (244 to 246 atoms): 9 to 13 s each on one shared H100.", "single point with r²SCAN (244 atoms): 15 s on one H100.", "relaxation with r²SCAN (245 atoms): 15 s on one H100.", "single point with HSE06, 4 runs (245 to 246 atoms): 130 to 172 s each on one H200.", "relaxation with HSE06 (245 atoms): 34 s on one H200.", "relaxation with HSE06, 5 runs (244 atoms): 39 to 96 s each on one H100.", "single point with HSE06, 2 runs (244 atoms): 150 to 152 s each on one H100.", "single point with LAK, 3 runs (245 to 246 atoms): 856 to 1,896 s each on 16 vCPUs (AMD EPYC).", "single point with LAK, 3 runs (244 atoms): 44 to 47 s each on one H100.", "survey of an interstitial's places with the learned potential PET-MAD, 2 runs (246 atoms): 113 to 228 s each on 16 vCPUs (AMD EPYC).", "single point with PBEsol, 3 runs (245 to 246 atoms): 399 to 832 s each on 16 vCPUs (AMD EPYC, Intel Xeon)."]}